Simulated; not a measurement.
{"formula": "MgPdPt6", "space_group": "P4/mmm", "property": "relaxed structure and formation energy", "method": {"name": "r²SCAN", "program": "our DFT code", "known_error": "On alloys and other crystals with few anions or none in our tests, it missed measured formation enthalpies by 0.05 eV per atom and volumes by 1.5% on average. Its competing phases and elements may have used any of our builds. Put on one zero, their energies agreed within 0.13 meV per atom in nine of ten, but about one magnetic run in fifty ended in another state."}, "notes": ["A learned potential took the relaxation's first steps, and DFT finished it. No distortion of lower symmetry was looked for, except any that an order of spins or orbitals brings, so the crystal may be unstable against one.", "The values with spin–orbit coupling rest on a further run, with no atom moved. All the others leave it out. In our tests on six compounds, our DFT code and VASP differed by 0.01 eV per atom on average in the coupling's effect on the formation energy.", "The hull is built from a list of measured and predicted phases of these elements, in the same method. Most of those were relaxed by a learned potential and then loosely by DFT, which in a few left the potential's cell as it was.", "In our tests the cohesive energies of 22 transition metals missed by 0.4 eV per atom on average, and a compound carries its elements' errors in proportion.", "The states at the Fermi level are averaged over about 0.1 eV.", "A label such as Pt1 counts that element's sites, in the structure's order.", "The formation energy is relative to hcp Mg, fcc Pd (ferromagnetic in r²SCAN, unlike the real metal; the moments lower that metal by about 10 meV per Pd atom) and fcc Pt."], "values": {"formation_energy_eV_per_atom": -0.336, "energy_above_hull_meV_per_atom": 13, "cohesive_energy_eV_per_atom": 5.32, "band_gap_eV": 0.0, "states_at_fermi_level_per_eV_per_atom": 1.04, "unenhanced_sommerfeld_coefficient_mJ_per_K2_per_mol_of_atoms": 2.46, "density_g_per_cm3": 17.82, "volume_Å3_per_atom": 15.16, "magnetic_order": "none", "formation_energy_with_spin_orbit_eV_per_atom": -0.318, "band_gap_with_spin_orbit_eV": 0.0, "states_at_fermi_level_with_spin_orbit_per_eV_per_atom": 1.15, "dimensions_of_bonding": 3, "is_polar": false, "nearest_neighbours_Å": {"Mg–Pt": 2.77, "Pd–Pt": 2.77, "Pt–Pt": 2.77}, "neighbours": {"Mg": "12 Pt at 2.77 Å [cuboctahedron]", "Pd": "12 Pt (4 at 2.77 and 8 at 2.80 Å) [cuboctahedron]", "Pt1": "4 Mg at 2.77 Å and 8 Pt at 2.77 Å [cuboctahedron]", "Pt2": "4 Pd at 2.77 Å and 8 Pt at 2.80 Å [cuboctahedron]", "Pt3": "8 Pt (6 at 2.77 and 2 at 2.80 Å), 2 Mg at 2.77 Å and 2 Pd at 2.80 Å [cuboctahedron]"}, "shortest_distances_of_other_pairs_Å": {"Mg–Mg": 3.92, "Pd–Pd": 3.92, "Mg–Pd": 3.95}, "lowest_mixture_of_other_formulas": [{"formula": "MgPt7", "space_group": "Fm-3m", "share_of_atoms": 0.5, "formation_energy_eV_per_atom": -0.348, "structure_is_from": "the Materials Project"}, {"formula": "MgPd2Pt5", "space_group": "I4/mmm", "share_of_atoms": 0.5, "formation_energy_eV_per_atom": -0.351, "structure_is_from": "Alexandria"}], "energy_above_that_mixture_meV_per_atom": 13}, "structure": {"cell": {"a": 3.916, "c": 7.909}, "sites": [["Mg", "1a", 0, 0, 0], ["Pd", "1b", 0, 0, 0.5], ["Pt", "1c", 0.5, 0.5, 0], ["Pt", "1d", 0.5, 0.5, 0.5], ["Pt", "4i", 0, 0.5, 0.2476]], "relaxed_in": "r²SCAN", "before_relaxation": {"source": "a calculated one from the Alexandria database", "space_group": "P4/mmm", "cell": {"a": 3.939, "c": 8.016}, "sites": [["Mg", "1a", 0, 0, 0], ["Pd", "1b", 0, 0, 0.5], ["Pt", "1c", 0.5, 0.5, 0], ["Pt", "1d", 0.5, 0.5, 0.5], ["Pt", "4i", 0, 0.5, 0.2475]]}}, "notes_on_the_results": {"notes": ["Another structure of this formula, one built by analogy with a form of LiPdPt₆, in space group Fm-3m, lies 11 meV per atom below the crystal. That structure has a formation energy of −0.347 eV per atom and 15.2 Å³ per atom, and is listed with 8 atoms in its primitive cell. On its own mesh of k-points, that structure's gap is zero in r²SCAN.", "The relaxed crystal is itself among the listed phases, one from Alexandria.", "No lower state came from starting with parallel or opposed spins."]}, "run_times": {"relaxation_and_ground_state": ["The learned potential PET-MAD, first guess at the structure, which DFT may not use (8 atoms): 19 s on 4 vCPUs (AMD EPYC).", "Our DFT code, r²SCAN single point, 18 runs (8 atoms): from 6 s (294 k-points, light settings) to 17 s (294 k-points, spin-polarised, light settings) on 4 vCPUs, summing to 3.6 min.", "Our DFT code, r²SCAN relaxation (8 atoms, 294 k-points, 5 steps): 18 s on 4 vCPUs (Intel Xeon).", "Our DFT code, r²SCAN relaxation (8 atoms, 810 k-points, 4 steps): 8 s on 16 vCPUs (AMD EPYC).", "Our DFT code, r²SCAN single point with band energies (8 atoms, 384 k-points, bands at 186 k-points): 13 s on 4 vCPUs (Intel Xeon).", "Our DFT code, r²SCAN single point with density of states (8 atoms, 144 k-points, 1,152-point k-mesh for the density of states): 16 s on 4 vCPUs (AMD EPYC).", "Our DFT code, r²SCAN+SOC single point with density of states (8 atoms, 144 k-points, 1,152-point k-mesh for the density of states): 29 s on 16 vCPUs (Intel Xeon).", "Together these used 29 vCPU-minutes."]}}